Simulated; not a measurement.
{"formula": "La4CoAu2", "space_group": "C2/m", "property": "optical response and colour of a metal", "method": {"name": "r²SCAN", "program": "dft", "known_error": "In our tests on 21 metals, its reflectance near 633 nm missed the measured one by 4 percentage points in the median, but by 19 to 28 in copper, TiN and AuAl₂, and in an earlier test by 38 in VN."}, "notes": ["The spectrum is that of independent particles, without local fields or spin–orbit coupling. The free electrons' damping isn't calculated, but taken as 0.1 eV. The transitions between bands are smeared by 0.1 eV, and their lifetimes, which would smooth peaks and dips, are left out.", "A reflectance is a flat surface's at normal incidence, and the colour is that of its mirror reflection in daylight. They and ε are means over polarisations. The film is free-standing and has that mean ε, and the sunlight is AM1.5G. The sphere is far smaller than the wavelength, and a value for a range is a mean over photon energy.", "r²SCAN puts the filled d bands of Au too high, so any transitions from them begin too low, in a true metal by some tenths of an eV. r²SCAN misplaces the f levels of La, so the transitions from or to them are unreliable.", "The lowest plasmon is taken as the first energy at which ε₁ rises through zero with an ε₂ under 2, or under 5 if that zero is sharp. The strongest peak of energy loss can lie far higher. Over 8 eV ε₁ often grazes zero, so the plasmon can be many eV wide, and another zero could have counted. Its energy hasn't been tested against measurement.", "The remaining notes are on the crystal's structure and ground state.", "r²SCAN puts the magnetic metals Cr, Fe and Co too low in energy beside many of their compounds, so one that has been made can seem unstable, most of all where that element is among its competing phases."], "values": {"unscreened_plasma_energy_of_free_electrons_eV": 2.73, "least_unscreened_plasma_energy_over_polarisations_eV": 2.27, "polarisation_of_plasmon_and_onset": "in the direction in which the crystal conducts best", "lowest_plasmon_eV": 11.24, "interband_onset_eV": null, "reflectance_percent": {"450 nm": 53, "550 nm": 55, "633 nm": 58, "650 nm": 59}, "permittivity_at_633_nm": {"ε1": -5.6, "ε2": 17}, "interband_ε2": {"0.5 eV": 88, "0.75 eV": 55, "1 eV": 37, "1.25 eV": 28, "1.5 eV": 22, "2 eV": 16, "3 eV": 9.8, "5 eV": 5.4}, "plasmonic_quality_−ε1/ε2_at_633_nm": 0.34, "colour_CIELAB": {"L*": 79, "a*": 1, "b*": 2, "C*": 2}, "sunlight_absorbed_by_an_opaque_piece_percent": 39, "daylight_through_a_10_nm_film_percent": 29, "width_of_hyperbolic_range_eV": 0.0, "absorption_of_a_small_sphere_in_water_um2_per_um3": {"400 to 700 nm": 21, "700 to 1350 nm": 5.5}, "mean_interband_ε2_from_800_to_2500_nm": 42}, "structure": {"cell": {"a": 13.544, "b": 4.019, "c": 8.964, "beta": 124.05}, "sites": [["La", "4i", 0.0713, 0, 0.3675], ["La", "4i", 0.3427, 0, 0.9267], ["Co", "2a", 0, 0, 0], ["Au", "4i", 0.3738, 0, 0.3189]], "relaxed_in": "r²SCAN", "starting_structure": "a calculated one from the Alexandria database"}, "ground_state": {"method": "r²SCAN", "program": "dft", "energy_above_hull_meV_per_atom": 61, "magnetic_order": "none"}, "notes_on_the_results": {"notes": ["The free electrons' plasma energy is 2.73 eV (3.2 nearly perpendicular to the ab plane, 2.6 along b and 2.3 at 7° from a). The plasmon is given for light polarised in the direction in which the crystal conducts best. With the transitions between bands, the lowest plasmon lies at 11.24 eV, where that polarisation's ε₁ rises through zero and ε₂, with the free electrons' part, is 0.76.", "For light polarised in the direction in which the crystal conducts best, the ε₂ of the transitions between bands is already over 1 at 0.3 eV, the lowest energy that is looked at, so no onset is given. A clear window, in which it stays under 1 just above the plasmon, is looked for only where the plasmon lies under 5 eV.", "At 633 nm, depending on the polarisation, the reflectance runs from 56 to 61%, a contrast of 6 points by the unrounded values.", "The absorption of a small sphere of it in water has no strong, clear peak between 0.5 and 5 eV, but rises to 78 μm² per μm³ by 5 eV. The sphere's plasmon needs ε₁ near −3.5 and a small ε₂.", "From 0.3 eV, the lowest energy that is looked at, to 0.66 eV, ε₁ is negative for one polarisation and positive for another. But to count as hyperbolic it has to be larger in size than ε₂ in both, and no such range is 0.05 eV wide. Within that stretch it comes nearest at 0.39 eV, where ε is −86 + 147i nearly perpendicular to the ab plane and 12 + 98i at 10° from a."]}, "run_times": {"this_property": ["r²SCAN single point with independent-particle optics (7 atoms, 300 k-points, 160 bands, k·p interpolation between the k-points): 2.5 min on 4 vCPUs (AMD EPYC)."]}}